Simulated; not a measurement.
{"material": "Two layers of InSe, parallel, under a vertical pressure of 1 GPa", "series": ["Two layers of InSe, parallel: the vertical pressure changes"], "method": "Plane-wave PAW DFT in VASP, with static nuclei and a dipole correction, for a free-standing stack. It's relaxed in r²SCAN+rVV10 at 380 eV and 9×9 k-points, and again in each of rev-vdW-DF2, optB86b-vdW and LDA, on that method's own lattice. The lattice is the lone layer's. HSE06-D3(BJ) gives single points on the r²SCAN+rVV10 structures, at 350 eV and 6×6 k-points. Levels are generalised Kohn–Sham ones, on the mesh and the lines of symmetry, or for HSE06 on its mesh and at the main method's edges and valleys. Spin–orbit coupling is left out unless it's named, and starts with spin were tried in r²SCAN+rVV10. Each layer's type of structure is assumed, and it may never have been made in that form. The whole upper layer is shifted along the cell's long diagonal, and at each shift only its mean place in the plane is held. Each stacking keeps its symmetry, which in the hollows is threefold. Barriers and stresses are read from a Fourier series through those energies and slopes. The pressure is a constant force on the outermost atoms, whose work the energies include. Real bilayers switch by moving their walls, so the barrier gives no coercive field. The FFT grids are set by hand, so that compared runs share them, and VASP warns wherever one is under its accurate size.", "definitions": "In the eclipsed stacking the facing anions lie over each other, and the hollow ones are a third and two thirds of the cell's long diagonal from it. A stacking's letters are its planes' sites from the bottom, with capitals for the anions and a space between layers. Two layers are parallel if the sites run the same way from the first plane of each to its second. The binding energy is against the layers alone on the same lattice, per area of one interface, and a spacing is between the facing planes of atoms. The potential's step is the electrostatic potential in the vacuum above less that below, and so is positive where the dipole points up. An electron's vacuum level is that much higher below than above. The polarisation is the dipole per area, which is ε₀ times the step. The moved electrons are those that cross the middle of a gap as the layers are put together.", "known_errors": ["Against measurements, r²SCAN+rVV10's mean absolute error, as a share of their mean, is 16% for the steps of BN's and four dichalcogenides' parallel stacks of 2 to 6 layers (chiefly Wang et al., arXiv:2108.07659, and Cao et al., arXiv:2407.20303; 14 values, mostly too low; 18% in changes between like cases, with 13 of 16 the right way; mark met); 2.8% for a BN bilayer's steps up to 1.7 GPa (arXiv:2609.30491; 5 values, mostly too high; 13% in changes between like cases, with 10 of 10 the right way; mark met); 6% for the splittings at K between the layers of WSe₂ (2 values; 36% in changes between like cases, with 1 of 1 the right way; mark met); 7% for bilayers' shear modes (10 values, mostly too low; 29% in changes between like cases, with 4 of 4 the right way; mark met); 6% for their breathing modes (7 values, mostly too low; 48% in changes between like cases, with 5 of 5 the right way; mark met); 51% for a shear wall's width in WS₂ (Weston et al., arXiv:1911.12664, who don't define it; 1 value, too high; mark missed); 0.3% for hexagonal layers' lattice constants, against their bulk crystals' (11 values, mostly too high; 2.2% in changes between like cases, with 53 of 53 the right way; mark met); 1.6% for the distances between layers' middles, against their bulk crystals' (13 values, mostly too high; 3.4% in changes between like cases, with 67 of 67 the right way; mark met). The marks are our own, and were set beforehand.", "Barriers and binding energies weren't checked against measurements. In an early sample of these bilayers, the bridge's energy differs from the RPA's by 6% (40 cases, and 30% at worst) in r²SCAN+rVV10, and by 77% (40 cases, mostly above, and 124% at worst) in HSE06-D3(BJ). Neither the RPA nor HSE06-D3(BJ) has its own spacings, on which that energy depends steeply.", "The LDA has no long-range dispersion. Its binding energies in an early sample of bilayers differ from r²SCAN+rVV10's by 34% (144 cases, mostly below, and 50% at worst).", "In an early sample, Quantum ESPRESSO differs from VASP by 7% (47 cases, mostly below, and at worst −9.9 against +1.9 mV) in the step, and 11% (56 cases, mostly below, and 18% at worst) in the bridge's energy. Each such percentage is the sum of the differences' sizes over the sum of the values'. A later case can differ by more than the sample's worst.", "A Janus layer's own step differs between the codes through Quantum ESPRESSO's potentials, which were made for PBE. In one MoSSe layer its step is 11% under VASP's with PseudoDojo's and 5% over with SG15's, while harder potentials move VASP's by under 2%.", "Band edges and gaps weren't checked against measurements. These methods' gaps, HSE06's included, are usually under a free layer's quasiparticle gap."], "layers_from_the_bottom": [{"layer": "InSe", "structure": "of GaSe's type", "r²SCAN+rVV10": {"own_lattice_constant_A": 4.005, "strain_percent": 0.0, "size_of_its_own_step_V": 0.0}}], "symmetry": "The two hollow stackings are each other's mirror images, with the same energy and opposite dipoles. So only the first is listed, and the bridge and the eclipsed stacking have no vertical dipole.", "lattice_constant_A": {"r²SCAN+rVV10": 4.005, "rev-vdW-DF2": 4.035, "optB86b-vdW": 4.022, "LDA": 3.951}, "stackings": {"first hollow": {"sites": "AbbA BccB", "spacing_A": {"r²SCAN+rVV10": 2.947, "rev-vdW-DF2": 2.838, "optB86b-vdW": 2.841, "LDA": 2.723}, "potential's_step_mV": {"r²SCAN+rVV10": -3.5, "rev-vdW-DF2": -11.9, "optB86b-vdW": -12.7, "LDA": -18.6, "HSE06-D3(BJ)": -1.4}, "upward_force_left_on_the_upper_layer_eV_per_A_per_cell": {"HSE06-D3(BJ)": -0.113}, "electrons_moved_up_1e12_per_cm2": {"r²SCAN+rVV10": [0.51]}, "rise_of_the_mean_potential_at_the_atoms_between_the_layers_mV": {"r²SCAN+rVV10": -4.1, "rev-vdW-DF2": -12.9, "rev-vdW-DF2 with spin–orbit coupling": -13.1, "optB86b-vdW": -13.4, "LDA": -20.6, "HSE06": -1.4}, "shear_mode_of_rigid_layers_per_cm": {"r²SCAN+rVV10": 15.9, "rev-vdW-DF2": 16.4, "optB86b-vdW": 16.4, "LDA": 17.7}, "breathing_mode_of_rigid_layers_per_cm": {"r²SCAN+rVV10": 28.9, "rev-vdW-DF2": 29.2, "optB86b-vdW": 29.2, "LDA": 31.0}, "gap_eV": {"r²SCAN+rVV10": 1.454, "rev-vdW-DF2": 0.887, "rev-vdW-DF2 with spin–orbit coupling": 0.868, "optB86b-vdW": 0.962, "LDA": 1.004, "HSE06": 1.791}, "valence_and_conduction_edges_against_the_vacuum_above_eV": {"r²SCAN+rVV10": [-5.867, -4.412], "rev-vdW-DF2": [-5.781, -4.894], "rev-vdW-DF2 with spin–orbit coupling": [-5.754, -4.886], "optB86b-vdW": [-5.756, -4.794], "LDA": [-5.732, -4.728], "HSE06": [-6.078, -4.287]}, "their_places": {"r²SCAN+rVV10": ["0.19 of the way from Γ to K, with 50% and 50% on the layers from the bottom", "Γ, with 48% and 52% on the layers from the bottom"], "rev-vdW-DF2 with spin–orbit coupling": ["0.19 of the way from Γ to K, with 50% and 50% on the layers from the bottom", "Γ, with 47% and 53% on the layers from the bottom"], "HSE06": ["0.17 of the way from Γ to M, with 51% and 49% on the layers from the bottom", "Γ, with 48% and 52% on the layers from the bottom"]}}, "bridge": {"sites": "midway between the hollows", "energy_over_the_first_hollow_meV_per_cell": {"r²SCAN+rVV10": 30.34, "LDA": 33.91, "HSE06-D3(BJ)": 40.57}, "spacing_A": {"r²SCAN+rVV10": 3.076, "LDA": 2.864}, "upward_force_left_on_the_upper_layer_eV_per_A_per_cell": {"HSE06-D3(BJ)": -0.109}}, "eclipsed": {"sites": "AbbA AbbA", "energy_over_the_first_hollow_meV_per_cell": {"r²SCAN+rVV10": 149.51, "optB86b-vdW": 157.68, "LDA": 149.27, "HSE06-D3(BJ)": 201.25}, "spacing_A": {"r²SCAN+rVV10": 3.66, "rev-vdW-DF2": 3.577, "optB86b-vdW": 3.571, "LDA": 3.508}, "upward_force_left_on_the_upper_layer_eV_per_A_per_cell": {"HSE06-D3(BJ)": -0.098}}}, "sliding_between_the_hollows": {"change_in_the_step_from_the_first_to_the_second_mV": {"r²SCAN+rVV10": 7.0, "rev-vdW-DF2": 23.9, "optB86b-vdW": 25.4, "LDA": 37.1, "HSE06-D3(BJ)": 2.8}, "half_the_change_in_polarisation_pC_per_m": {"r²SCAN+rVV10": 0.031, "rev-vdW-DF2": 0.106, "optB86b-vdW": 0.112, "LDA": 0.164, "HSE06-D3(BJ)": 0.012}, "methods_agree_on_that_change's_sign": "yes", "barrier_from_the_lower_hollow_meV_per_cell": {"r²SCAN+rVV10": 30.34, "LDA": 33.91}, "barrier_from_the_lower_hollow_meV_per_A2": {"r²SCAN+rVV10": 2.184, "LDA": 2.508}, "largest_shear_stress_out_of_the_lower_hollow_MPa": {"r²SCAN+rVV10": 473.0, "optB86b-vdW": 494.0, "LDA": 554.0}}, "lone_wall_between_opposite_domains": {"model": "These are worked out from each method's sliding curve and the layer's stiffness, by the continuum Frenkel–Kontorova model of two flat sheets that share the strain, and not from a cell with a wall in it. A shear wall runs along the slip, and a tensile one across it. The width is the slip over its steepest gradient.", "layer's_C11_and_C12_N_per_m": {"r²SCAN+rVV10": [59.9, 17.5], "rev-vdW-DF2": [51.9, 13.9], "optB86b-vdW": [52.7, 14.4], "LDA": [57.5, 16.5]}, "shear_wall's_energy_eV_per_nm": {"r²SCAN+rVV10": 0.822, "rev-vdW-DF2": 0.799, "optB86b-vdW": 0.802, "LDA": 0.86}, "shear_wall's_width_nm": {"r²SCAN+rVV10": 2.84, "rev-vdW-DF2": 2.67, "optB86b-vdW": 2.66, "LDA": 2.58}, "tensile_wall's_energy_eV_per_nm": {"r²SCAN+rVV10": 1.383, "rev-vdW-DF2": 1.32, "optB86b-vdW": 1.331, "LDA": 1.439}, "tensile_wall's_width_nm": {"r²SCAN+rVV10": 4.78, "rev-vdW-DF2": 4.4, "optB86b-vdW": 4.41, "LDA": 4.32}}, "r²SCAN+rVV10_along_the_long_diagonal": {"shift_from_the_eclipsed_stacking_A": [0.0, 1.156, 2.312, 2.89, 3.469], "energy_meV_per_cell": [149.51, 90.79, 0.0, 16.87, 30.34], "spacing_A": [3.66, 3.336, 2.947, 3.013, 3.076], "potential's_step_mV": [0.0, 0.9, -3.5, -1.5, 0.0]}, "r²SCAN+rVV10_structure_in_the_first_hollow": {"cell_A": [[3.4685, -2.0026, 0.0], [3.4685, 2.0026, 0.0], [0.0, 0.0, 28.0]], "fractional_positions": {"Se": "0.0000 0.0000 0.2577; 0.0000 0.0000 0.4474; 0.3333 0.3333 0.5526; 0.3333 0.3333 0.7423", "In": "0.3333 0.3333 0.3030; 0.3333 0.3333 0.4020; 0.6667 0.6667 0.5980; 0.6667 0.6667 0.6970"}}, "run_times": ["r²SCAN+rVV10 relaxation in VASP, 5 runs (4 to 8 atoms): 88 to 712 s each on 8 vCPUs (AMD EPYC, Intel Xeon).", "r²SCAN+rVV10 relaxation in VASP, 6 runs (4 to 8 atoms): 197 to 842 s each on 16 vCPUs (AMD EPYC, Intel Xeon).", "r²SCAN+rVV10 single point and bands in VASP (8 atoms): 305 s on 16 vCPUs (AMD EPYC).", "r²SCAN+rVV10 single points in VASP (8 atoms): 899 s on 8 vCPUs (AMD EPYC).", "rev-vdW-DF2 relaxation in VASP, 9 runs (4 to 8 atoms): 66 to 764 s each on 8 vCPUs (AMD EPYC, Intel Xeon).", "rev-vdW-DF2 single point and bands in VASP (8 atoms): 104 s on 16 vCPUs (Intel Xeon).", "rev-vdW-DF2 single point and bands with spin–orbit coupling in VASP (8 atoms): 384 s on 32 vCPUs (AMD EPYC).", "rev-vdW-DF2 single points in VASP (8 atoms): 465 s on 8 vCPUs (AMD EPYC).", "optB86b-vdW relaxation in VASP, 9 runs (4 to 8 atoms): 85 to 1,016 s each on 8 vCPUs (AMD EPYC).", "optB86b-vdW single point and bands in VASP (8 atoms): 124 s on 16 vCPUs (AMD EPYC).", "optB86b-vdW single points in VASP (8 atoms): 527 s on 8 vCPUs (AMD EPYC).", "LDA relaxation in VASP, 9 runs (4 to 8 atoms): 34 to 980 s each on 8 vCPUs (AMD EPYC, Intel Xeon).", "LDA single point and bands in VASP (8 atoms): 119 s on 16 vCPUs (AMD EPYC).", "LDA single points in VASP (8 atoms): 190 s on 8 vCPUs (Intel Xeon).", "HSE06-D3(BJ) single point in VASP, 3 runs (8 atoms): 514 to 992 s each on 32 vCPUs (AMD EPYC, Intel Xeon).", "r²SCAN+rVV10 single points with spin in VASP (8 atoms): 811 s on 8 vCPUs (AMD EPYC).", "r²SCAN+rVV10 single points of the layers, together and alone, in VASP (8 atoms): 315 s on 8 vCPUs (AMD EPYC)."]}